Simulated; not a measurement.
{"formula": "SrLaAu10", "space_group": "Pmmm", "property": "plasma frequency and Fermi velocity", "method": {"name": "r²SCAN", "program": "The DFT code and BoltzTraP2 26.3.1", "known_error": "In our tests on 28 metals, its plasma frequencies missed the measured ones by 13% in the median and were mostly too high, most of all in the magnets Fe and FeSn, at 1.7 and 2.6 times the measured."}, "notes": ["BoltzTraP2 interpolated the bands from 2436 irreducible k-points. The sums over the Fermi surface are at 300 K, without spin–orbit coupling. The plasma frequency is Drude's, unscreened. All electrons are taken to have one mean free path λ, which isn't calculated. Correlations that make electrons heavier are left out."], "structure": {"cell": {"a": 4.647, "b": 5.625, "c": 9.725}, "sites": [["Sr", "1a", 0, 0, 0], ["La", "1g", 0, 0.5, 0.5], ["Au", "1d", 0.5, 0, 0.5], ["Au", "1f", 0.5, 0.5, 0], ["Au", "2q", 0, 0, 0.3347], ["Au", "2r", 0, 0.5, 0.1681], ["Au", "4v", 0.5, 0.2525, 0.2533]], "relaxed_in": "r²SCAN", "starting_structure": "a calculated one from the Alexandria database"}, "values": {"plasma_frequency_eV": 5.0, "rms_fermi_velocity_1e5_m_per_s": 6.98, "resistivity_times_mean_free_path_1e-16_ohm_m2": 15.2, "lowest_plasma_frequency_eV": 3.57, "highest_plasma_frequency_eV": 6.86, "resistivity_times_mean_free_path_along_best_axis_1e-16_ohm_m2": 8.88, "resistivity_times_mean_free_path_along_worst_axis_1e-16_ohm_m2": 25.5}, "ground_state": {"method": "r²SCAN", "program": "dft", "energy_above_hull_meV_per_atom": 34, "magnetic_order": "none"}, "notes_on_the_results": {"notes": ["The plasma frequency is 6.86 eV along a, 3.89 along c and 3.57 along b, with a root mean square of 5.00. On their own k-mesh, these sums have 0.42 states per eV and atom at the Fermi level.", "The resistivity times λ is 8.88 × 10⁻¹⁶ Ω m² along a, 22.1 along c and 25.5 along b, with a harmonic mean of 15.2."]}, "run_times": {"this_property": ["r²SCAN single point with band energies, 13 runs (12 atoms, 180 k-points): from 11 s (bands at 60 k-points) to 40 s (bands at 320 k-points) on 16 vCPUs, summing to 6.1 min.", "BoltzTraP2, band interpolation and Boltzmann transport, 5 runs (12 atoms, 8 bands): from 5 s (60 irreducible k-points) to 40 s (2,436 irreducible k-points) on 4 vCPUs (AMD EPYC), summing to 66 s.", "Together these used 1.7 vCPU-hours."]}}